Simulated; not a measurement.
{"formula": "Mn3Ta2O8", "space_group": "I4_1/a", "property": "relaxed structure and ground state", "method": {"name": "optB86b-vdW", "program": "VASP 6.6.1", "in_general": "The crystal is relaxed with density functional theory in VASP, a plane-wave PAW code, using optB86b-vdW, a nonlocal van der Waals functional, with spin. DFT starts from a learned potential's guess (PET-MAD or PET-OMat) where that lies near the starting structure, and from the starting structure too where the guess goes far. A few collinear magnetic orders are tried wherever a moment survives, and the relaxation keeps the starting symmetry unless such an order lowers it. All this is at 0 K, for perfectly ordered crystals, without zero-point energy, spin–orbit coupling or a Hubbard U. VASP gives the energies, forces and stresses, and our own optimiser moves the atoms and the cell, with the stress corrected for the finite cutoff.", "caveats": ["This functional's exchange is a GGA's, which makes a magnetic insulator's gap far too narrow, or closes it. In our test rev-vdW-DF2 gave NiCl₂ 1.0 eV, where HSE06 gave 4.2."]}, "notes": ["This functional's exchange is a GGA's, which makes a magnetic insulator's gap far too narrow, or closes it. In our test rev-vdW-DF2 gave NiCl₂ 1.0 eV, where HSE06 gave 4.2."], "structure": {"origin_choice": 2, "cell": {"a": 11.23, "c": 9.799}, "sites": [["Mn", "4a", 0, 0.25, 0.125], ["Mn", "4b", 0, 0.25, 0.625], ["Mn", "16f", 0.1116, 0.0416, 0.4109], ["Ta", "16f", 0.0739, 0.0537, 0.8693], ["O", "16f", 0.0378, 0.3959, 0.0224], ["O", "16f", 0.0485, 0.3755, 0.4711], ["O", "16f", 0.0697, 0.4507, 0.755], ["O", "16f", 0.1725, 0.4605, 0.2519]], "relaxed_in": "optB86b-vdW", "starting_structure": "a measured one from the Crystallography Open Database", "before_relaxation": {"space_group": "I4_1/a", "origin_choice": 2, "cell": {"a": 11.213, "c": 9.772}, "sites": [["Mn", "4a", 0, 0.25, 0.125], ["Mn", "4b", 0, 0.25, 0.625], ["Mn", "16f", 0.1206, 0.0479, 0.4031], ["Ta", "16f", 0.0776, 0.0562, 0.8703], ["O", "16f", 0.0371, 0.3971, 0.0187], ["O", "16f", 0.0491, 0.379, 0.4598], ["O", "16f", 0.0589, 0.4478, 0.7507], ["O", "16f", 0.1828, 0.4632, 0.2421]]}}, "values": {"volume_Å3_per_atom": 11.88, "density_g_per_cm3": 7.04, "formation_energy_eV_per_atom": -2.311, "band_gap_eV": 1.6, "least_direct_gap_eV": 1.6, "magnetic_order": "antiferromagnetic", "net_spin_moment_μB_per_formula_unit": 0.0, "largest_atomic_spin_moment_μB": 4.07}, "measured": ["Measured at 100 K: a = 11.213 Å and c = 9.772 Å (Rickert et al., Inorganic Chemistry, 2015; COD 4343261). The relaxed volume is 0.6% larger. In the measured cell, the relaxed fractional coordinates put every atom within 0.16 Å of its measured place."], "notes_on_the_results": {"notes": ["Relaxed Mn₃Ta₂O₈: space group I4_1/a, 52 atoms in the primitive cell, 11.88 Å³ per atom, 7.04 g/cm³", "Neighbours: Mn1 has 4 O at 1.97 Å [MnO₄ tetrahedron, angles 105 to 119°]. Mn2 has 8 O (4 at 2.14 and 4 at 2.70 Å). Mn3 has 6 O at 1.98 to 2.65 Å [1 more O at 2.90 Å]. Ta has 6 O at 1.93 to 2.11 Å [TaO₆ octahedron, angles 75 to 106°]. O1 has 2 Mn at 1.97 and 2.65 Å and 2 Ta at 2.04 and 2.11 Å. O2 has 1 Ta at 1.97 Å and 3 Mn (1 at 2.11, 1 at 2.14 and 1 at 2.31 Å). O3 has 1 Ta at 1.96 Å and 3 Mn (1 at 1.98, 1 at 2.03 and 1 at 2.70 Å). O4 has 2 Ta at 1.93 and 2.00 Å (151° apart) and 1 Mn at 2.55 Å. The shortest Mn–Mn distance is 3.19 Å, Ta–Ta 3.28 Å and Mn–Ta 3.32 Å.", "Formation energy: −2.311 eV per atom, from antiferromagnetic γ-Mn (space group I4/mmm, not its usual form), bcc Ta (space group Im-3m) and O₂ molecules.", "Magnetism: antiferromagnetic, with no net moment. Spins are opposed in all of the Mn3–Mn3 pairs at 3.19 Å and in all at 3.36 Å. The moments within atomic spheres, whose radii are about 0.4 of each atom's shortest bond and so grow with it, are Mn1 ±3.70, Mn2 ±4.07, Mn3 ±3.83, O1 ±0.05 μB. A doubled cell would be over our limit of 80 atoms, so spins that are one cell apart were parallel in every start.", "This is the lowest state found from eight collinear starts. On the structure relaxed from parallel spins, rougher runs with fewer k-points give the states these energies in meV per Mn, by the share of pairs that are opposed: this order (all of Mn3–Mn3 at 3.27 Å, all of Mn2–Mn3 at 3.41 Å and none of Mn1–Mn3 at 3.86 Å), −66; all of Mn3–Mn3 at 3.27 Å, all of Mn2–Mn3 at 3.41 Å and all of Mn1–Mn3 at 3.86 Å, −65; all of Mn3–Mn3 at 3.27 Å, none of Mn2–Mn3 at 3.41 Å and none of Mn1–Mn3 at 3.86 Å, −57; parallel, 0. With each relaxed and with the full k-points, this state lies 71 meV per Mn below parallel spins. The list leaves out further states, from −57 up.", "Band gap (optB86b-vdW): 1.60 eV, direct, at Γ. The valence bands are as high at the zone-boundary point k = (0.5, 0.5, 0.5), to within 0.01 eV. Here k is in the reciprocal axes of the conventional cell."]}, "run_times": {"this_calculation": ["The learned potential PET-OMat, first guess at the structure, which DFT may not use (52 atoms): 11 s on 4 vCPUs (Intel Xeon).", "VASP, optB86b-vdW single point, 11 runs (52 atoms, spin-polarised): from 6.9 min (2×2×2 k-mesh, light settings) to 22 min (32 k-points) on 32 vCPUs, summing to 2.2 h.", "The learned potential PET-OMat, finite-difference Hessian to precondition DFT's relaxation, 2 runs (52 atoms): 14 to 16 s each on 4 vCPUs (AMD EPYC).", "VASP, optB86b-vdW relaxation, 2 runs (52 atoms, 2×2×2 k-mesh, spin-polarised): 40 min (5 steps) and 94 min (6 steps) on 32 vCPUs.", "VASP, optB86b-vdW single point with band energies (52 atoms, 32 k-points, bands at 59 k-points, spin-polarised): 1.9 h on 32 vCPUs (AMD EPYC).", "Together these used 204 vCPU-hours."]}}